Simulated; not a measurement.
{"formula": "LaNi4P2", "space_group": "P4_2/mnm", "property": "optical response and colour of a metal", "method": {"name": "r²SCAN", "program": "dft", "known_error": "In our tests on 21 metals, its reflectance near 633 nm missed the measured one by 4 percentage points in the median, but by 19 to 28 in copper, TiN and AuAl₂, and in an earlier test by 38 in VN."}, "notes": ["The spectrum is that of independent particles, without local fields or spin–orbit coupling. The free electrons' damping isn't calculated, but taken as 0.1 eV. The transitions between bands are smeared by 0.1 eV, and their lifetimes, which would smooth peaks and dips, are left out.", "A reflectance is a flat surface's at normal incidence, and the colour is that of its mirror reflection in daylight. They and ε are means over polarisations. The film is free-standing and has that mean ε, and the sunlight is AM1.5G. The sphere is far smaller than the wavelength, and a value for a range is a mean over photon energy.", "r²SCAN misplaces the f levels of La, so the transitions from or to them are unreliable.", "The lowest plasmon is taken as the first energy at which ε₁ rises through zero with an ε₂ under 2, or under 5 if that zero is sharp. The strongest peak of energy loss can lie far higher. Over 8 eV ε₁ often grazes zero, so the plasmon can be many eV wide, and another zero could have counted. Its energy hasn't been tested against measurement."], "values": {"unscreened_plasma_energy_of_free_electrons_eV": 2.69, "least_unscreened_plasma_energy_over_polarisations_eV": 2.51, "polarisation_of_plasmon_and_onset": "along c", "lowest_plasmon_eV": 16.04, "interband_onset_eV": null, "reflectance_percent": {"450 nm": 39, "550 nm": 47, "633 nm": 52, "650 nm": 52}, "permittivity_at_633_nm": {"ε1": -0.15, "ε2": 18}, "interband_ε2": {"0.5 eV": 74, "0.75 eV": 42, "1 eV": 27, "1.25 eV": 24, "1.5 eV": 22, "2 eV": 17, "3 eV": 11, "5 eV": 8.1}, "plasmonic_quality_−ε1/ε2_at_633_nm": 0.01, "colour_CIELAB": {"L*": 75, "a*": 4, "b*": 9, "C*": 10}, "sunlight_absorbed_by_an_opaque_piece_percent": 46, "daylight_through_a_10_nm_film_percent": 33, "width_of_hyperbolic_range_eV": 0.0, "absorption_of_a_small_sphere_in_water_um2_per_um3": {"400 to 700 nm": 18, "700 to 1350 nm": 6.3}, "mean_interband_ε2_from_800_to_2500_nm": 35}, "structure": {"cell": {"a": 7.33, "c": 3.568}, "sites": [["La", "2a", 0, 0, 0], ["Ni", "8i", 0.1577, 0.587, 0], ["P", "4f", 0.2774, 0.2774, 0]], "relaxed_in": "r²SCAN", "starting_structure": "a calculated one from the Alexandria database"}, "ground_state": {"method": "r²SCAN", "program": "dft", "energy_above_hull_meV_per_atom": 95, "magnetic_order": "none"}, "notes_on_the_results": {"notes": ["The free electrons' plasma energy is 2.69 eV (2.5 across c and 3.0 along c). The plasmon is given for light polarised along c, where the crystal conducts best. That polarisation's ε₁ first rises through zero at 2.30 eV, but with an ε₂ of 9.6 that is too damped to count as a plasmon. The lowest zero that is sharp, or has little loss, is the plasmon at 16.04 eV.", "For light polarised along c, the ε₂ of the transitions between bands is already over 1 at 0.3 eV, the lowest energy that is looked at, so no onset is given. A clear window, in which it stays under 1 just above the plasmon, is looked for only where the plasmon lies under 5 eV.", "At 633 nm, by axis, ε is 0.88 + 19i across c and −2.2 + 15i along c.", "The absorption of a small sphere of it in water has no strong, clear peak between 0.5 and 5 eV, but rises to 50 μm² per μm³ by 5 eV. The sphere's plasmon needs ε₁ near −3.5 and a small ε₂.", "From 6.83 eV to 7.39 eV, ε₁ is negative for one polarisation and positive for another, and that is the widest of several such stretches. But to count as hyperbolic it has to be larger in size than ε₂ in both, and no such range is 0.05 eV wide. Within that stretch it comes nearest at 7.04 eV, where ε is 1.0 + 7.9i across c and −0.97 + 7.4i along c."]}, "run_times": {"this_property": ["r²SCAN single point with independent-particle optics (14 atoms, 300 k-points, 150-point k-mesh for the optics, 219 bands, k·p interpolation between the k-points): 3.4 min on 4 vCPUs (Intel Xeon)."]}}